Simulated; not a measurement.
{"property": "capture of carriers at a defect's level", "host": "tetragonal SrTiO₃", "formula": "SrTiO3", "space_group": "I4/mcm", "defect": "Mn on a site of Ti", "symbol": "Mn_Ti", "level": "(-1/-2)", "series": ["Capture at the levels of Mn_Ti in tetragonal SrTiO₃", "Capture at the (-1/-2) level of Mn_Ti in tetragonal SrTiO₃, alone and with a neighbouring defect", "Capture at the (-1/-2) level of defects on a site of Ti in tetragonal SrTiO₃", "Capture at the (-1/-2) level of Mn on a cation's site, in several hosts"], "method": "Every value is calculated by DFT, and not measured, in our plane-wave PAW DFT code. Each is under its method's name: the screened hybrid HSE06; DD-r²SCAN, which is r²SCAN with a share of 1/ε∞ = 0.177 of unscreened exact exchange; the middle-range hybrid HISS; or plain r²SCAN, whose gap is too narrow. The cell has 130 sites, on r²SCAN's lattice, with one mean-value k-point and smooth cutoffs centred on 510 eV (HSE06 and HISS) and 540 eV (DD-r²SCAN and r²SCAN). Each charge's start came from a search of many sites, shapes and spins in r²SCAN and HSE06. HSE06 relaxed those starts. To find two states that a downhill path joins, one charge's structure is then given the other charge and relaxed. Each method relaxed both states at those spins, and followed each along the line through the minima, with closed shells kept unpolarised. Lower electronic states were searched for at both minima's structures, and not at the other points. The points take a looser SCF tolerance than the default, which moved a test's energy by under 0.2 meV. Where the carrier leaves its orbital on the defect, the difference of the two curves is extended as a straight line. Levels have Kumagai and Oba's correction (Phys. Rev. B 89, 195205), and count from that method's own band edges. The ions beyond the cell are added, as a second vibration that a point charge displaces, to the relaxation energies, Huang–Rhys factors, light, barriers and cross-sections. Cross-sections follow Alkauskas, Yan and Van de Walle (Phys. Rev. B 90, 075202), on each method's anharmonic curves. All take HSE06's electron–phonon coupling with the bands within 26 meV of the edge, uncorrected for the cell's charge, and a point charge's Sommerfeld factor at HSE06's harmonic mean mass. That analysis is by our own code. There is no spin–orbit coupling, dispersion term, vibrational entropy or narrowing of the gap by vibrations.", "lab_check": {"result": "This kind missed most of the marks that were set before it was compared with measurements. Only its levels passed. The figures are HSE06's, mostly for Si, Ge and GaN, and no gate oxide or silicon nitride was checked.", "levels": "Passed in HSE06 and DD-r²SCAN, and missed in the other two. 55 of 57 were found, and missed by 0.13 eV on average (10% of the gap), and by up to 0.67. DD-r²SCAN's missed by 0.13, HISS's by 0.18 and r²SCAN's by 0.28. Differences within a host missed by 0.14 eV, which is 90% of their mean size, though those over 0.2 eV had the right sign in 93% of pairs. The only three in oxides (Ga₂O₃ and ZnO) were all about 0.4 eV too shallow (34 to 71% of their depth). HSE06's gaps of GaN and AlN are 8% too narrow, and the other hybrids' 5 to 16% too wide. Oxides' gaps may be further off.", "relaxation_energies": "Missed. 20 were too large by 0.17 eV on average (53% of the measured mean), as an offset and not a factor, and the other hybrids' were larger still. In GaN about 0.07 eV of that comes from how the measured ones are defined. Changes within a host were good to 28%, and those over 0.1 eV had the right sign in 96% of pairs. Ten phonon energies were 37% too low, largely as they leave out the ions beyond the cell.", "light": "Missed. All 16 energies were too low, by 0.45 eV on average (17%; DD-r²SCAN's missed by 12% and HISS's by 11%) and by up to 1.3 in ZnO, though changes over 0.2 eV within a host all had the right sign. Ten widths in GaN were within 11% on average, but their order was unreliable.", "cross_sections": "Missed badly. 30 of 44 got a value. The 16 that release under three times their relaxation energy were off by a median factor of 10, and by up to 10⁵. The other 14 were off by a median factor of about 6,000, and by up to 10¹⁰ or more, nearly all too low, as were all 7 at attractive centres.", "barriers": "Missed. The cross-sections' own had a value for only 11, which missed by 0.02 eV on average, or as much as their size. Of the 16 classical barriers on the curves, 8 were under 0.1 eV, and the rest were 0.12 to 2.3 eV. So a high barrier or a small cross-section here doesn't show that the real capture is slow."}, "known_error": "A random sample, of 69 levels of 25 defects, was repeated in HSE06 in a cell about twice as large, at one k-point. In gaps over 2 eV the levels moved by 0.3% of the gap on average, the relaxation energies by 1.5% of their mean and the barriers by 5% of theirs. In narrower gaps those were 1.3%, 7% and 27%, the last mostly in a few cases. Cross-sections typically moved under twofold, but at worst by over 10⁵ (in Ge). By the later, fuller set of those repeats, about one in nine distances between the minima, and one in seven Huang–Rhys factors, moved by 10% or more. Searching 26 crossings in all coordinates changed their barriers by about 20% of their mean, and lowered 5 by over 0.1 eV. In a small cell, VASP's HSE06 repeated 172 sums of the two relaxation energies to 0.3% of their mean in the wider gaps, and to 0.5% in the narrower. In one more it ended in another electronic state, and was 55% higher. A barrier that rests on an extended curve is rough. Searching 47 defects again, with three times the random moves, found a state that was over 0.1 eV lower at 5 of their 154 stable charges (3%), all in oxides.", "definitions": "Q is the mass-weighted distance along the straight line from the higher charge's minimum (x = 0) to the lower's (x = 1). A charge's relaxation energy is its energy at the other's structure above its own minimum. Its phonon energy is from the cell's curvature along Q about that minimum, and its Huang–Rhys factor counts the phonons in its relaxation. A barrier on the curves is the least classical energy at which the two states meet, with the carrier at its band's edge. Tunnelling or a crossing off the line can make a real activation energy far lower, and a repulsive centre's field adds to it. Marcus's is (released − λ)²/4λ, for the mean relaxation energy λ, where the two are within twofold. A capture is inverted if it releases more than the final charge's relaxation energy. Light's energies are vertical ones, between the level and that band's edge. They're given where they lie in the gap and both charges keep the carrier on the defect, and don't show that it glows. A width is at half height, for a Gaussian. It takes one vibration along the line for all those in the cell, and so is narrower than they would give wherever soft and stiff ones both take part. A cross-section is for direct capture by many phonons alone, into one final structure, and is the coefficient over √(3kT/m), with the density-of-states mass. It leaves out capture through excited or hydrogen-like states, other vibrations, Auger capture and light, so a real one can be far larger. The carrier is taken to be in its band, though many oxides trap holes by themselves. A host's atom between the sites, with an empty site beside it, has sometimes just swung aside by about 1 Å, with its bonds whole. A small v is a vacancy.", "notes_with_values_in_HSE06_unless_they_name_another_method": ["This host has a very soft polar vibration, so its values depend more than most on the cell and the lattice.", "Some of these results are doubtful; see the notes after them."], "band_gap_eV": {"HSE06": 3.35, "DD-r²SCAN": 3.75, "HISS": 4.06, "r²SCAN": 2.3}, "level_above_valence_band_eV": {"HSE06": 2.72, "DD-r²SCAN": 2.91, "HISS": 3.03, "r²SCAN": 2.37}, "distance_between_the_minima_u½Å": {"HSE06": 2.74, "DD-r²SCAN": 2.84, "HISS": 3.26, "r²SCAN": 5.12}, "longest_move_of_an_atom_Å": {"HSE06": 0.21, "DD-r²SCAN": 0.23, "HISS": 0.22, "r²SCAN": 0.27}, "part_of_each_relaxation_energy_from_ions_beyond_the_cell_eV": 0.31, "states": [{"charge": -1, "net_spin_μB": 4, "structure_in_HSE06": "One Mn lies on a 6-fold site of Ti, with 6 O at 1.92 to 2.11 Å.", "relaxation_energy_eV": {"HSE06": 1.33, "DD-r²SCAN": 1.31, "HISS": 1.46, "r²SCAN": 1.04}, "phonon_energy_meV": {"HSE06": 35, "DD-r²SCAN": 33, "HISS": 31, "r²SCAN": 16}, "Huang_Rhys_factor": {"HSE06": 33.0, "DD-r²SCAN": 34.0, "HISS": 40.0, "r²SCAN": 49.0}}, {"charge": -2, "net_spin_μB": 5, "structure_in_HSE06": "One Mn lies on a 6-fold site of Ti, with 6 O at 2.08 to 2.10 Å.", "relaxation_is_a_rough_one_from_an_extended_curve_in": "HSE06, DD-r²SCAN and r²SCAN", "relaxation_energy_eV": {"HSE06": 1.35, "DD-r²SCAN": 1.32, "HISS": 1.52, "r²SCAN": 1.01}, "phonon_energy_meV": {"HSE06": 35, "DD-r²SCAN": 33, "HISS": 31, "r²SCAN": 16}, "Huang_Rhys_factor": {"HSE06": 33.0, "DD-r²SCAN": 33.0, "HISS": 42.0, "r²SCAN": 46.0}}], "electron_capture": {"reaction": "Mn_Ti(-1) + e⁻ → Mn_Ti(-2)", "centre": "repulsive", "energy_released_eV": {"HSE06": 0.63, "DD-r²SCAN": 0.84, "HISS": 1.02, "r²SCAN": -0.07}, "barrier_rests_on_an_extended_curve_in": "DD-r²SCAN and r²SCAN", "barrier_on_the_curves_eV": {"HSE06": 0.1, "DD-r²SCAN": 0.05, "HISS": 0.04, "r²SCAN": 0.3}, "Marcus's_barrier_eV": {"HSE06": 0.09, "DD-r²SCAN": 0.04, "HISS": 0.04, "r²SCAN": 0.29}, "absorbed_light_that_frees_the_carrier_eV": {"HSE06": 1.96, "DD-r²SCAN": 2.15, "HISS": 2.48, "r²SCAN": 0.97}, "doubts_on_the_cross_section": "The coupling is that of one of several orbitals of nearly the same energy, so the carrier's own may differ.", "direct_multiphonon_cross_section_at_300_K_cm²": {"HSE06": 1.2e-17, "DD-r²SCAN": 8.9e-17, "HISS": 1.2e-16, "r²SCAN": 1e-20}, "its_range_among_the_hybrids_in_decades": 1.0, "in_HSE06": {"coupling_eV_per_u½Å": 0.0063, "coupling_taken_at": "Mn_Ti(-2)", "Sommerfeld_factor_at_300_K": 0.83, "coefficient_at_300_K_cm³_per_s": 1.4e-10, "cross_section_cm²": {"150 K": 5.1e-18, "450 K": 1.9e-17}, "its_activation_energy_near_300_K_eV": 0.03}}, "hole_capture": {"reaction": "Mn_Ti(-2) + h⁺ → Mn_Ti(-1)", "centre": "attractive", "energy_released_eV": {"HSE06": 2.72, "DD-r²SCAN": 2.91, "HISS": 3.03, "r²SCAN": 2.37}, "barrier_rests_on_an_extended_curve_in": "HSE06, DD-r²SCAN, HISS and r²SCAN", "barrier_on_the_curves_eV": {"HSE06": 0.39, "DD-r²SCAN": 0.57, "HISS": 0.43, "r²SCAN": 0.57}, "Marcus's_barrier_eV": {"HSE06": 0.36, "DD-r²SCAN": 0.49, "HISS": 0.4, "r²SCAN": 0.44}, "emitted_light_eV": {"HSE06": 1.39, "DD-r²SCAN": 1.6, "HISS": 1.58, "r²SCAN": 1.33}, "its_width_at_0_K_eV": {"HSE06": 0.58, "DD-r²SCAN": 0.56, "r²SCAN": 0.46}, "doubts_on_the_cross_section": "The coupling is that of one of several orbitals of nearly the same energy, so the carrier's own may differ. An attractive centre often captures much faster through its hydrogen-like states.", "direct_multiphonon_cross_section_at_300_K_cm²": {"HSE06": 7.7e-20, "DD-r²SCAN": 3.7e-21, "HISS": 2.7e-20, "r²SCAN": 2.2e-20}, "its_range_among_the_hybrids_in_decades": 1.3, "in_HSE06": {"coupling_eV_per_u½Å": 0.013, "coupling_taken_at": "Mn_Ti(-2)", "Sommerfeld_factor_at_300_K": 1.7, "coefficient_at_300_K_cm³_per_s": 5e-13, "cross_section_cm²": {"150 K": 1.9e-20, "450 K": 3.4e-19}, "its_activation_energy_near_300_K_eV": 0.08}}, "agreement_between_methods": {"the_level_lies": {"in the gap's upper half": "HSE06, DD-r²SCAN and HISS", "outside the gap": "r²SCAN"}, "the_lower_barrier_on_the_curves_is": {"the electron's": "HSE06, DD-r²SCAN, HISS and r²SCAN"}, "the_electron's_capture_is": {"not inverted": "HSE06, DD-r²SCAN, HISS and r²SCAN"}, "the_hole's_capture_is": {"inverted": "HSE06, DD-r²SCAN, HISS and r²SCAN"}, "range_of_λ_among_the_hybrids_as_percent_of_its_mean": 13}, "atoms_in_HSE06": {"orbital_that_takes_the_carrier": "By Löwdin's projections at x = 0.5 and one k-point, which can make like atoms differ, it has 57% on Mn1 (mostly d), 8% on O1 (mostly p), 7% on O2 (mostly p), 7% on O3 (mostly p) and 6% on O4 (mostly p), and 2% on the half of the atoms that is furthest from the defect.", "bonds_and_near_distances_that_change_most_Å_from_-1_to_-2": ["O1–Mn1 1.918 → 2.077", "Ti1–O1 1.974 → 1.817", "O2–Mn1 1.938 → 2.078", "O3–Mn1 1.960 → 2.098", "Sr4–O1 2.825 → 2.959", "O4–Mn1 1.963 → 2.097"], "columns": "atom | place at x = 0, in Å from the defect's middle | move to x = 1, in Å | moments at x = 0 and 1, in μB | Bader charges likewise", "nearest_atoms": ["Mn1 | 0.00 0.00 0.00 | 0.00 0.00 0.00 | 3.57 4.38 | 1.88 1.55", "O1 | 1.31 1.40 -0.07 | 0.01 0.21 -0.01 | 0.04 0.05 | -1.35 -1.34", "O2 | 1.39 -1.34 0.09 | 0.17 -0.03 0.05 | 0.04 0.05 | -1.34 -1.34", "O3 | -1.36 -1.41 0.10 | -0.01 -0.17 0.04 | 0.03 0.05 | -1.33 -1.32", "O4 | -1.44 1.34 -0.05 | -0.17 0.00 -0.04 | 0.03 0.05 | -1.33 -1.32", "O5 | -0.07 -0.13 -2.09 | 0.04 -0.01 0.01 | 0.07 0.05 | -1.33 -1.34", "O6 | -0.02 0.12 2.10 | -0.01 0.03 -0.01 | 0.07 0.05 | -1.32 -1.33", "Sr1 | -2.72 0.01 1.94 | 0.00 0.01 -0.01 | 0.01 0.01 | 1.64 1.63", "Sr2 | 0.02 -2.73 1.92 | 0.01 -0.01 0.01 | 0.01 0.01 | 1.64 1.63", "Sr3 | 0.02 2.75 1.93 | 0.00 0.02 0.01 | 0.01 0.01 | 1.64 1.63", "Sr4 | 2.76 0.01 1.91 | 0.02 0.01 0.02 | 0.01 0.01 | 1.64 1.63", "Sr5 | -2.72 0.01 -1.98 | -0.02 -0.01 -0.01 | 0.01 0.01 | 1.64 1.63", "Sr6 | 0.02 2.73 -1.97 | -0.01 0.01 -0.01 | 0.01 0.01 | 1.64 1.63", "Sr7 | 0.02 -2.73 -1.97 | -0.01 -0.01 0.00 | 0.01 0.01 | 1.64 1.63", "Ti1 | 2.77 2.73 -0.05 | -0.01 -0.01 0.00 | 0.01 0.03 | 2.40 2.38"]}, "curves_in_HSE06": {"columns": "x | Q in u½Å | the cell's energy in eV above its own minimum, of Mn_Ti(-1) | of Mn_Ti(-2). Brackets mark a point that the curve leaves out, as one charge's electrons are changing their state there or before it, and a dash one that wasn't obtained.", "points": ["-1.48 | -4.04 | 2.616 | –", "-1.10 | -3.02 | 1.413 | (2.342)", "-0.74 | -2.02 | 0.611 | (1.557)", "-0.37 | -1.00 | 0.146 | (1.108)", "0.00 | 0.00 | 0.000 | (0.962)", "0.25 | 0.68 | 0.066 | 0.588", "0.50 | 1.37 | 0.260 | 0.266", "0.75 | 2.05 | 0.579 | 0.067", "1.00 | 2.74 | 1.019 | 0.000", "1.36 | 3.73 | (1.603) | 0.144", "1.74 | 4.76 | – | 0.605", "2.12 | 5.79 | – | 1.406", "2.51 | 6.86 | – | 2.607"]}, "repeats": {"HSE06_in_70_sites_at_one_k_point": {"note": "A relaxation energy is a rough one, from an extended curve.", "level_above_valence_band_eV": 2.65, "distance_u½Å": 2.78, "relaxation_energies_eV": [1.34, 1.37], "barriers_eV": {"electron": 0.08}}, "HSE06_in_270_sites_at_one_k_point": {"note": "An atom ended 0.3 Å from its start. A relaxation energy is a rough one, from an extended curve.", "level_above_valence_band_eV": 2.73, "distance_u½Å": 10.84, "relaxation_energies_eV": [1.32, 1.35], "barriers_eV": {"electron": 0.16}, "cross_sections_at_300_K_cm²": {"electron": 3.5e-18, "hole": 1.8e-22}}}, "host_crystal": {"primitive_cell_Å": ["-5.5178 0.0000 0.0000", "0.0000 -5.5178 0.0000", "2.7589 2.7589 3.9129"], "supercell_matrix": [[-2, 1, 0], [-1, -1, 1], [2, 1, 3]], "nearest_image_Å": 12.3, "means_over_directions_in_r²SCAN": {"optical_permittivity": 5.65, "static_permittivity": 335.0, "mean_longitudinal_optical_phonon_meV": 91}, "masses_of_one_band_and_valley_in_HSE06": {"electron": {"density_of_states": 1.0, "harmonic_mean": 0.59}, "hole": {"density_of_states": 3.2, "harmonic_mean": 1.2}}}, "notes_on_the_results": {"notes_with_values_in_HSE06_unless_they_name_another_method": ["In HISS and r²SCAN the carrier changes its orbital on the defect between the minima. The curves keep to one orbital, so barriers beyond that change are less sure.", "In r²SCAN the level lies outside the gap, so one of the two charges would give up its carrier to a band.", "In the search for starts, HSE06's perfect cell of this host gained energy by distorting, and a defect's two charges may take unequal parts of that gain."]}, "run_times": ["HSE06 relaxation and search for lower electronic states in our DFT code, 3 runs (130 atoms): 31 to 50 s each on one H100.", "HSE06 in our DFT code: both charges' relaxations, the points of both curves, and the searches for lower electronic states, 3 runs (70 to 270 atoms): 115 to 942 s each on one H100.", "HSE06 relaxation of the perfect supercell, and band edges in the primitive cell, in our DFT code, 3 runs (70 to 270 atoms): 18 to 25 s each on one H100.", "HSE06 electron–phonon couplings with the band edges in our DFT code, 2 runs (130 to 270 atoms): 144 to 304 s each on one H100.", "DD-r²SCAN in our DFT code: both charges' relaxations, the points of both curves, and the searches for lower electronic states (130 atoms): 271 s on one H100.", "DD-r²SCAN relaxation of the perfect supercell, and band edges in the primitive cell, in our DFT code (130 atoms): 32 s on one H100.", "HISS in our DFT code: both charges' relaxations, the points of both curves, and the searches for lower electronic states (130 atoms): 351 s on one H100.", "HISS relaxation of the perfect supercell, and band edges in the primitive cell, in our DFT code (130 atoms): 38 s on one H100.", "r²SCAN in our DFT code: both charges' relaxations, the points of both curves, and the searches for lower electronic states (130 atoms): 1,009 s on 32 vCPUs (Intel Xeon).", "r²SCAN relaxation of the perfect supercell, and band edges in the primitive cell, in our DFT code (130 atoms): 18 s on 32 vCPUs (Intel Xeon).", "HSE06 search for the two states' crossing in all coordinates, in our DFT code, 2 runs (130 atoms): 1,064 to 1,270 s each on one H100.", "two points in the RPA on HSE06's orbitals in our DFT code, in the small cell, 2 runs (70 atoms): 195 to 208 s each on one H100."]}